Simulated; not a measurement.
{"formula": "CrMnB", "space_group": "C2/m", "property": "orbital make-up of the electronic states", "method": {"name": "r²SCAN, with Löwdin's projections of the states", "program": "our DFT code", "known_error": "In our tests on 61 crystals, our DFT code and VASP agreed within 0.05 eV on a centre and 1 point on a share nine times in ten, but another choice of orbitals often changes a share by 10 to 60% of itself, and typically moves a centre by 0.1 eV, or by 0.3 for an early metal's d and 0.7 for a metal's p."}, "notes": ["Our DFT code projects the states on free atoms' orbitals, made orthogonal by Löwdin's method, and our own script averages over energy, so counts and shares are approximate.", "A shell's centre is the mean energy of the middle 80% of its filled states, over all its element's atoms, and its marks are the means around their 10% and 90% points. Its count includes its share of the bonds, so a formally empty shell has one too.", "Energies are from the Fermi level, and states are counted down to −12 eV, or −17 for Cr 3d and B 2p. A shell may have gaps between its marks, so its centre is a mean and needn't be a level. Weight in a distant band can pull a mark far out, and the centre too.", "Densities of states are of both spins, and are converged to about 5%, except beside narrow peaks and in dips. Those at the Fermi level are averaged over about 0.1 eV, so beside a steep edge they take in its tail.", "The rest of the states lies in shells that aren't named, such as most elements' outer s, or in no orbital, as between the atoms. Most metals' empty p shells aren't projected on, so their neighbours' counts and shares take in part of that weight.", "The remaining notes are on the crystal's structure and ground state.", "r²SCAN puts the magnetic metals Cr, Fe and Co too low in energy beside many of their compounds, so one that has been made can seem unstable, most of all where that element is among its competing phases.", "r²SCAN can give a metal moments that are too large, or that the real one lacks, and can choose the wrong order."], "structure": {"cell": {"a": 7.221, "b": 4.281, "c": 5.148, "beta": 134.39}, "sites": [["Cr", "4i", 0.1611, 0, 0.4905], ["Mn", "4i", 0.3277, 0, 0.1684], ["B", "4g", 0, 0.278, 0]], "relaxed_in": "r²SCAN", "starting_structure": "a calculated one, made by putting other elements into a structure from the Materials Project or the Crystallography Open Database and relaxing it with the learned potential PET-OMat"}, "values": {"filled_shells": {"Cr 3d": {"electrons_per_atom": 5.1, "centre_eV": -2.49, "lower_mark_eV": -5.3, "upper_mark_eV": -0.6}, "Mn 3d": {"electrons_per_atom": 5.8, "centre_eV": -2.51, "lower_mark_eV": -4.9, "upper_mark_eV": -0.6}, "B 2p": {"electrons_per_atom": 2.7, "centre_eV": -4.51, "lower_mark_eV": -8.1, "upper_mark_eV": -2.0}}, "states_at_the_fermi_level_per_eV_per_atom": 0.49, "mean_states_per_eV_per_atom_in_ranges_from_the_fermi_level": {"−1.5 to 0 eV": 0.72, "−0.3 to 0 eV": 0.66, "0 to 0.3 eV": 0.48, "0 to 1.5 eV": 0.74}, "shares_at_the_fermi_level_percent": {"Mn 3d": 48, "Cr 3d": 39, "B 2p": 5, "the rest": 9}, "states_at_the_fermi_level_per_eV_per_atom_of_its_element": {"Cr 3d": 0.56, "Mn 3d": 0.69, "B 2p": 0.076}}, "ground_state": {"method": "r²SCAN", "program": "our DFT code", "energy_above_hull_meV_per_atom": 63, "magnetic_order": "antiferromagnetic"}, "notes_on_the_results": {"notes": ["Within 1.5 eV of the Fermi level the density of states, per eV and atom and averaged over about 0.1 eV, is highest (1.27) at the upper end of that range. Within 1.5 eV of the Fermi level it is lowest (0.47) at +0.15 eV.", "The remaining notes are on the crystal's structure and ground state.", "The crystal's relaxation began in space group Fmmm with 6 atoms in the primitive cell, and didn't keep that symmetry."]}, "run_times": {"this_property": ["Our DFT code, r²SCAN single point with density of states (12 atoms, 500 k-points, 2,916-point k-mesh for the density of states, spin-polarised): 53 s on 16 vCPUs (AMD EPYC)."]}}